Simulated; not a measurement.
{"formula": "Ti5B2Se", "space_group": "I4/mcm", "property": "relaxed structure and formation energy", "method": {"name": "r²SCAN", "program": "dft", "known_error": "On alloys and other crystals with few anions or none in our tests, it missed measured formation enthalpies by 0.05 eV per atom and volumes by 1.5% on average. Its competing phases and elements may have used any of our builds. Put on one zero, their energies agreed within 0.13 meV per atom in nine of ten, but about one magnetic run in fifty ended in another state."}, "notes": ["A learned potential took the relaxation's first steps, and DFT finished it. No distortion of lower symmetry was looked for, except any that an order of spins or orbitals brings, so the crystal may be unstable against one.", "The hull is built from a list of measured and predicted phases of these elements, in the same method. Most of those were relaxed by a learned potential and then loosely by DFT, which in a few left the potential's cell as it was.", "In our tests the cohesive energies of 22 transition metals missed by 0.4 eV per atom on average, and a compound carries its elements' errors in proportion.", "The states at the Fermi level are averaged over about 0.1 eV.", "A label such as Ti1 counts that element's sites, in the structure's order.", "Our list of phases has no other structure of this formula, so none was compared.", "r²SCAN can give a metal moments that are too large, or that the real one lacks, and can choose the wrong order."], "structure": {"cell": {"a": 6.066, "c": 11.54}, "sites": [["Ti", "4c", 0, 0, 0], ["Ti", "16l", 0.1712, 0.6712, 0.1344], ["B", "8h", 0.3899, 0.8899, 0], ["Se", "4a", 0, 0, 0.25]], "relaxed_in": "r²SCAN", "before_relaxation": {"source": "a calculated one from the Alexandria database", "space_group": "I4/mcm", "cell": {"a": 6.094, "c": 11.539}, "sites": [["Ti", "4c", 0, 0, 0], ["Ti", "16l", 0.1719, 0.6719, 0.1331], ["B", "8h", 0.3894, 0.8894, 0], ["Se", "4a", 0, 0, 0.25]]}}, "values": {"formation_energy_eV_per_atom": -0.77, "energy_above_hull_meV_per_atom": 28, "cohesive_energy_eV_per_atom": 5.56, "band_gap_eV": 0.0, "states_at_fermi_level_per_eV_per_atom": 0.7, "unenhanced_sommerfeld_coefficient_mJ_per_K2_per_mol_of_atoms": 1.65, "density_g_per_cm3": 5.32, "volume_Å3_per_atom": 13.27, "magnetic_order": "antiferromagnetic", "kind_of_order_is_decided_in_this_method": true, "net_moment_μB_per_formula_unit": 0.0, "dimensions_of_bonding": 3, "is_polar": false, "nearest_neighbours_Å": {"B–B": 1.89, "Ti–B": 2.33, "Ti–Se": 2.61}, "neighbours": {"Ti1": "4 B at 2.46 Å, 8 Ti at 2.73 Å and 2 Se at 2.88 Å [TiB₄Se₂ octahedron]", "Ti2": "3 B (2 at 2.33 and 1 at 2.43 Å), 2 Se at 2.61 Å and 11 Ti at 2.73 to 3.38 Å", "B": "1 B at 1.89 Å and 8 Ti (4 at 2.33, 2 at 2.43 and 2 at 2.46 Å)", "Se": "10 Ti (8 at 2.61 and 2 at 2.88 Å)"}, "lowest_mixture_of_other_formulas": [{"formula": "TiB", "space_group": "Pnma", "share_of_atoms": 0.5, "formation_energy_eV_per_atom": -0.893, "structure_is_from": "the Materials Project"}, {"formula": "Ti45Se16", "space_group": "C2/m", "share_of_atoms": 0.477, "formation_energy_eV_per_atom": -0.739, "structure_is_from": "the Materials Project"}, {"formula": "Ti", "share_of_atoms": 0.023}], "energy_above_that_mixture_meV_per_atom": 28}, "notes_on_the_results": {"notes": ["The formation energy is relative to ω-Ti (lower in r²SCAN than its usual form), α-rhombohedral B and trigonal Se.", "The relaxed crystal is itself among the listed phases, one from Alexandria."]}, "run_times": {"relaxation_and_ground_state": ["The learned potential PET-MAD, first guess at the structure, which DFT may not use (16 atoms): 12 s on 4 vCPUs (AMD EPYC).", "r²SCAN single point, 6 runs (16 atoms): from 10 s (147 k-points, light settings) to 22 s (6×6×6 k-mesh, spin-polarised, light settings) on 4 vCPUs (AMD EPYC), summing to 99 s.", "r²SCAN single point, 9 runs (spin-polarised): from 5 s (16 atoms, 147 k-points, light settings) to 63 s (64 atoms, 54 k-points, light settings) on 16 vCPUs (AMD EPYC), summing to 3.8 min.", "r²SCAN relaxation, 2 runs (spin-polarised): 20 s (16 atoms, 200 k-points, 5 steps) and 32 s (32 atoms, 100 k-points, 6 steps) on 16 vCPUs (AMD EPYC).", "r²SCAN single point with band energies (32 atoms, 216 k-points, bands at 78 k-points, spin-polarised): 66 s on 16 vCPUs (AMD EPYC).", "Together these used 1.7 vCPU-hours."]}}